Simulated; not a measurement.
{"material": "Zr in Cu", "family": "solutes and stacking faults in copper", "design": {"metal": "Cu", "solute": "Zr"}, "subject": "A solute's effect on the intrinsic stacking fault of an fcc metal", "method": "The DFT code: r²SCAN with PAW at 420 eV and Gaussian smearing of 0.2 eV, extrapolated to none. Periodic stacks of six close-packed layers of four atoms, with and without an intrinsic fault, have their atoms relaxed in a fixed cell, on a mesh of 15×15×5 k-points, or 17×17×6 in Cu. A solute's volume comes from the stress in a cube of 108 atoms, which the learned potential PET-OMat relaxes first. It has 6×6×6 k-points, or 3×3×3 where a solute off centre leaves too little symmetry, which moved three solutes' volumes by 0.3 to 0.8 Å³. Solutes from Ti to Co, Nb to Ru and Ta to Os are given a starting spin. If PET-OMat finds that a rattle lowers any stack with the solute, all four start from its rattled minima. Those stacks, and the ones with spin in Ag or Au, have 11×11×4 k-points, or 13×13×5 in Cu. Those with Fe or Co have 9×9×3, which moved their unrelaxed slopes by under 0.2 mJ/m². They are also relaxed from four random fillings of that atom's d shell, and the lowest state counts.", "check_against_measurements": {"summary": "Six pure metals' faults were compared with the medians of electron microscopy's values (among them Cockayne 1971, Stobbs 1971, Jenkins 1972, Carter 1977, Mills 1989 and Balk 2001), and the ratio between two of them was about 30% off. Five solutes' slopes were 1.6 mJ/m² off for each at.%, against 2.7 for predicting no change: Sn in Ag (Ruff 1967), and in Cu, where ours were all steeper, Al (Carter 1977 and others), Mn (Phil. Mag. A 56, 161, 1987), Zn (Howie 1961) and Ge (J. Phys. Soc. Japan 18 Suppl. II, 118, 1963), the last two being single alloys of 8 to 10 at.% that we set against other studies' pure Cu. A sixth, Mg in Al (Kritzinger 1967), whose measured change is within its own error, was missed by 36. Those slopes took the pure metal as the zero. After tests in thicker stacks the third layer replaced it, and the same five are then 0.95 mJ/m² off, which is no fresh test. Differences between solutes were tested only within Cu, while nothing checks a solute in Au or the added volume.", "properties": {"slope of the stacking-fault energy": {"bar": "missed, with an error of 1.6 mJ/m² on five solutes in Cu and Ag, which is just at the bar and beats the 2.7 of predicting no change, though counting an imprecise measurement in Al would make both about 15, and the slope's zero has since been changed", "least_change_taken_as_resolved": "2.4 mJ/m² per at.%"}}}, "limits": "All is at 0 K. The solute takes the place of a metal atom and lies at random, so it doesn't gather at the fault, and whether it would dissolve or precipitate isn't tested. Each solute has six images of itself two bond lengths away in its layer, with their spins parallel. The third layer is the slope's zero, which leaves out whatever the solute does from afar, as by swelling the lattice. For six solutes in Cu, five of them picked since their third layer lay far from the pure metal's value, stacks of twelve layers gave slopes within 1.0 mJ/m² of these with their own farthest layer as the zero, and within 2.6 with the pure metal as the zero. All four slopes that were checked in Cu were 0.4 to 1.2 mJ/m² too negative, so the sign of a slope smaller than that is unsure. Lower states are sought only in the stacks with Fe or Co, from four other starts, which may miss one. Any other cell with spin starts from one state.", "values": [{"property": "volume that one dissolved atom adds", "value": 11.84, "unit": "Å³"}, {"property": "stacking-fault energy of the pure metal", "value": 51.074, "unit": "mJ/m²"}, {"property": "slope of the stacking-fault energy", "value": -1.697, "unit": "mJ/m² per at.%"}], "report": "Cu is fcc here, with a = 3.577 Å and a bulk modulus of 163 GPa.\nIn the grain, Zr (in place of one Cu, 12 neighbours at 2.63 Å and the next at 3.56) changes the volume by +11.84 Å³, or +103% of one Cu atom's. The learned potential PET-OMat relaxed that cell, and r²SCAN relaxed it further.\nAt 0 K, the intrinsic stacking fault of pure Cu costs 51.1 mJ/m². With Zr as a quarter of the first, second or third layer from the fault, it costs 12.9, 14.6 or 24.4. In so thin a stack the solute's images can shift all three alike, so the third is taken as the zero. A random solution has the first two's differences from it on both sides of the fault, so each at.% changes the fault's energy by -1.70 mJ/m².", "cells": [{"cell": "clean grain", "dft_version": "0.2.0", "k_mesh": [6, 6, 6], "energy_eV": -716173.368090774, "stress_GPa": [[-0.0239, 0.0, -0.0], [0.0, -0.0239, -0.0], [-0.0, -0.0, -0.0239]], "total_site_moment_bohr_magnetons": 0.0, "start_made_by": "the ideal lattice", "start_angstrom": {"symbols": ["Cu", "Cu", "Cu", "Cu", "Cu", "Cu", "Cu", "Cu", "Cu", "Cu", "Cu", "Cu", "Cu", "Cu", "Cu", "Cu", "Cu", "Cu", "Cu", "Cu", "Cu", "Cu", "Cu", "Cu", "Cu", "Cu", "Cu", "Cu", "Cu", "Cu", "Cu", "Cu", "Cu", "Cu", "Cu", "Cu", "Cu", "Cu", "Cu", "Cu", "Cu", "Cu", "Cu", "Cu", "Cu", "Cu", "Cu", "Cu", "Cu", "Cu", "Cu", "Cu", "Cu", "Cu", "Cu", "Cu", "Cu", "Cu", "Cu", "Cu", "Cu", "Cu", "Cu", "Cu", "Cu", "Cu", "Cu", "Cu", "Cu", "Cu", "Cu", "Cu", "Cu", "Cu", "Cu", "Cu", "Cu", "Cu", "Cu", "Cu", "Cu", "Cu", "Cu", "Cu", "Cu", "Cu", "Cu", "Cu", "Cu", "Cu", "Cu", "Cu", "Cu", "Cu", "Cu", "Cu", "Cu", "Cu", "Cu", "Cu", "Cu", "Cu", "Cu", "Cu", "Cu", "Cu", "Cu", "Cu"], "cell": [[10.7304, 0.0, 0.0], [0.0, 10.7304, 0.0], [0.0, 0.0, 10.7304]], "positions": [[0.0, 0.0, 0.0], [0.0, 1.7884, 1.7884], [1.7884, 0.0, 1.7884], [1.7884, 1.7884, 0.0], [0.0, 0.0, 3.5768], [0.0, 1.7884, 5.3652], [1.7884, 0.0, 5.3652], [1.7884, 1.7884, 3.5768], [0.0, 0.0, 7.1536], [0.0, 1.7884, 8.942], [1.7884, 0.0, 8.942], [1.7884, 1.7884, 7.1536], [0.0, 3.5768, 0.0], [0.0, 5.3652, 1.7884], [1.7884, 3.5768, 1.7884], [1.7884, 5.3652, 0.0], [0.0, 3.5768, 3.5768], [0.0, 5.3652, 5.3652], [1.7884, 3.5768, 5.3652], [1.7884, 5.3652, 3.5768], [0.0, 3.5768, 7.1536], [0.0, 5.3652, 8.942], [1.7884, 3.5768, 8.942], [1.7884, 5.3652, 7.1536], [0.0, 7.1536, 0.0], [0.0, 8.942, 1.7884], [1.7884, 7.1536, 1.7884], [1.7884, 8.942, 0.0], [0.0, 7.1536, 3.5768], [0.0, 8.942, 5.3652], [1.7884, 7.1536, 5.3652], [1.7884, 8.942, 3.5768], [0.0, 7.1536, 7.1536], [0.0, 8.942, 8.942], [1.7884, 7.1536, 8.942], [1.7884, 8.942, 7.1536], [3.5768, 0.0, 0.0], [3.5768, 1.7884, 1.7884], [5.3652, 0.0, 1.7884], [5.3652, 1.7884, 0.0], [3.5768, 0.0, 3.5768], [3.5768, 1.7884, 5.3652], [5.3652, 0.0, 5.3652], [5.3652, 1.7884, 3.5768], [3.5768, 0.0, 7.1536], [3.5768, 1.7884, 8.942], [5.3652, 0.0, 8.942], [5.3652, 1.7884, 7.1536], [3.5768, 3.5768, 0.0], [3.5768, 5.3652, 1.7884], [5.3652, 3.5768, 1.7884], [5.3652, 5.3652, 0.0], [3.5768, 3.5768, 3.5768], [3.5768, 5.3652, 5.3652], [5.3652, 3.5768, 5.3652], [5.3652, 5.3652, 3.5768], [3.5768, 3.5768, 7.1536], [3.5768, 5.3652, 8.942], [5.3652, 3.5768, 8.942], [5.3652, 5.3652, 7.1536], [3.5768, 7.1536, 0.0], [3.5768, 8.942, 1.7884], [5.3652, 7.1536, 1.7884], [5.3652, 8.942, 0.0], [3.5768, 7.1536, 3.5768], [3.5768, 8.942, 5.3652], [5.3652, 7.1536, 5.3652], [5.3652, 8.942, 3.5768], [3.5768, 7.1536, 7.1536], [3.5768, 8.942, 8.942], [5.3652, 7.1536, 8.942], [5.3652, 8.942, 7.1536], [7.1536, 0.0, 0.0], [7.1536, 1.7884, 1.7884], [8.942, 0.0, 1.7884], [8.942, 1.7884, 0.0], [7.1536, 0.0, 3.5768], [7.1536, 1.7884, 5.3652], [8.942, 0.0, 5.3652], [8.942, 1.7884, 3.5768], [7.1536, 0.0, 7.1536], [7.1536, 1.7884, 8.942], [8.942, 0.0, 8.942], [8.942, 1.7884, 7.1536], [7.1536, 3.5768, 0.0], [7.1536, 5.3652, 1.7884], [8.942, 3.5768, 1.7884], [8.942, 5.3652, 0.0], [7.1536, 3.5768, 3.5768], [7.1536, 5.3652, 5.3652], [8.942, 3.5768, 5.3652], [8.942, 5.3652, 3.5768], [7.1536, 3.5768, 7.1536], [7.1536, 5.3652, 8.942], [8.942, 3.5768, 8.942], [8.942, 5.3652, 7.1536], [7.1536, 7.1536, 0.0], [7.1536, 8.942, 1.7884], [8.942, 7.1536, 1.7884], [8.942, 8.942, 0.0], [7.1536, 7.1536, 3.5768], [7.1536, 8.942, 5.3652], [8.942, 7.1536, 5.3652], [8.942, 8.942, 3.5768], [7.1536, 7.1536, 7.1536], [7.1536, 8.942, 8.942], [8.942, 7.1536, 8.942], [8.942, 8.942, 7.1536]]}, "relaxed_by_dft_angstrom": {"symbols": ["Cu", "Cu", "Cu", "Cu", "Cu", "Cu", "Cu", "Cu", "Cu", "Cu", "Cu", "Cu", "Cu", "Cu", "Cu", "Cu", "Cu", "Cu", "Cu", "Cu", "Cu", "Cu", "Cu", "Cu", "Cu", "Cu", "Cu", "Cu", "Cu", "Cu", "Cu", "Cu", "Cu", "Cu", "Cu", "Cu", "Cu", "Cu", "Cu", "Cu", "Cu", "Cu", "Cu", "Cu", "Cu", "Cu", "Cu", "Cu", "Cu", "Cu", "Cu", "Cu", "Cu", "Cu", "Cu", "Cu", "Cu", "Cu", "Cu", "Cu", "Cu", "Cu", "Cu", "Cu", "Cu", "Cu", "Cu", "Cu", "Cu", "Cu", "Cu", "Cu", "Cu", "Cu", "Cu", "Cu", "Cu", "Cu", "Cu", "Cu", "Cu", "Cu", "Cu", "Cu", "Cu", "Cu", "Cu", "Cu", "Cu", "Cu", "Cu", "Cu", "Cu", "Cu", "Cu", "Cu", "Cu", "Cu", "Cu", "Cu", "Cu", "Cu", "Cu", "Cu", "Cu", "Cu", "Cu", "Cu"], "cell": [[10.7304, 0.0, 0.0], [0.0, 10.7304, 0.0], [0.0, 0.0, 10.7304]], "positions": [[-0.0, -0.0, -0.0], [-0.0, 1.7884, 1.7884], [1.7884, -0.0, 1.7884], [1.7884, 1.7884, -0.0], [-0.0, -0.0, 3.5768], [-0.0, 1.7884, 5.3652], [1.7884, -0.0, 5.3652], [1.7884, 1.7884, 3.5768], [-0.0, -0.0, 7.1536], [-0.0, 1.7884, 8.942], [1.7884, -0.0, 8.942], [1.7884, 1.7884, 7.1536], [-0.0, 3.5768, -0.0], [-0.0, 5.3652, 1.7884], [1.7884, 3.5768, 1.7884], [1.7884, 5.3652, -0.0], [-0.0, 3.5768, 3.5768], [-0.0, 5.3652, 5.3652], [1.7884, 3.5768, 5.3652], [1.7884, 5.3652, 3.5768], [-0.0, 3.5768, 7.1536], [-0.0, 5.3652, 8.942], [1.7884, 3.5768, 8.942], [1.7884, 5.3652, 7.1536], [-0.0, 7.1536, -0.0], [-0.0, 8.942, 1.7884], [1.7884, 7.1536, 1.7884], [1.7884, 8.942, -0.0], [-0.0, 7.1536, 3.5768], [-0.0, 8.942, 5.3652], [1.7884, 7.1536, 5.3652], [1.7884, 8.942, 3.5768], [-0.0, 7.1536, 7.1536], [-0.0, 8.942, 8.942], [1.7884, 7.1536, 8.942], [1.7884, 8.942, 7.1536], [3.5768, -0.0, -0.0], [3.5768, 1.7884, 1.7884], [5.3652, -0.0, 1.7884], [5.3652, 1.7884, -0.0], [3.5768, -0.0, 3.5768], [3.5768, 1.7884, 5.3652], [5.3652, -0.0, 5.3652], [5.3652, 1.7884, 3.5768], [3.5768, -0.0, 7.1536], [3.5768, 1.7884, 8.942], [5.3652, -0.0, 8.942], [5.3652, 1.7884, 7.1536], [3.5768, 3.5768, -0.0], [3.5768, 5.3652, 1.7884], [5.3652, 3.5768, 1.7884], [5.3652, 5.3652, -0.0], [3.5768, 3.5768, 3.5768], [3.5768, 5.3652, 5.3652], [5.3652, 3.5768, 5.3652], [5.3652, 5.3652, 3.5768], [3.5768, 3.5768, 7.1536], [3.5768, 5.3652, 8.942], [5.3652, 3.5768, 8.942], [5.3652, 5.3652, 7.1536], [3.5768, 7.1536, -0.0], [3.5768, 8.942, 1.7884], [5.3652, 7.1536, 1.7884], [5.3652, 8.942, -0.0], [3.5768, 7.1536, 3.5768], [3.5768, 8.942, 5.3652], [5.3652, 7.1536, 5.3652], [5.3652, 8.942, 3.5768], [3.5768, 7.1536, 7.1536], [3.5768, 8.942, 8.942], [5.3652, 7.1536, 8.942], [5.3652, 8.942, 7.1536], [7.1536, -0.0, -0.0], [7.1536, 1.7884, 1.7884], [8.942, -0.0, 1.7884], [8.942, 1.7884, -0.0], [7.1536, -0.0, 3.5768], [7.1536, 1.7884, 5.3652], [8.942, -0.0, 5.3652], [8.942, 1.7884, 3.5768], [7.1536, -0.0, 7.1536], [7.1536, 1.7884, 8.942], [8.942, -0.0, 8.942], [8.942, 1.7884, 7.1536], [7.1536, 3.5768, -0.0], [7.1536, 5.3652, 1.7884], [8.942, 3.5768, 1.7884], [8.942, 5.3652, -0.0], [7.1536, 3.5768, 3.5768], [7.1536, 5.3652, 5.3652], [8.942, 3.5768, 5.3652], [8.942, 5.3652, 3.5768], [7.1536, 3.5768, 7.1536], [7.1536, 5.3652, 8.942], [8.942, 3.5768, 8.942], [8.942, 5.3652, 7.1536], [7.1536, 7.1536, -0.0], [7.1536, 8.942, 1.7884], [8.942, 7.1536, 1.7884], [8.942, 8.942, -0.0], [7.1536, 7.1536, 3.5768], [7.1536, 8.942, 5.3652], [8.942, 7.1536, 5.3652], [8.942, 8.942, 3.5768], [7.1536, 7.1536, 7.1536], [7.1536, 8.942, 8.942], [8.942, 7.1536, 8.942], [8.942, 8.942, 7.1536]]}}, {"cell": "grain with one Zr", "site": "in place of one Cu, 12 neighbours at 2.63 Å and the next at 3.56", "energy_from_the_grain_eV": 0.0, "k_mesh": [6, 6, 6], "energy_eV": -713736.6725125697, "stress_GPa": [[-1.5878, 0.0, -0.0], [0.0, -1.5878, -0.0], [-0.0, -0.0, -1.5878]], "total_site_moment_bohr_magnetons": 0.0, "start_made_by": "relaxation in the learned potential PET-OMat", "start_angstrom": {"symbols": ["Zr", "Cu", "Cu", "Cu", "Cu", "Cu", "Cu", "Cu", "Cu", "Cu", "Cu", "Cu", "Cu", "Cu", "Cu", "Cu", "Cu", "Cu", "Cu", "Cu", "Cu", "Cu", "Cu", "Cu", "Cu", "Cu", "Cu", "Cu", "Cu", "Cu", "Cu", "Cu", "Cu", "Cu", "Cu", "Cu", "Cu", "Cu", "Cu", "Cu", "Cu", "Cu", "Cu", "Cu", "Cu", "Cu", "Cu", "Cu", "Cu", "Cu", "Cu", "Cu", "Cu", "Cu", "Cu", "Cu", "Cu", "Cu", "Cu", "Cu", "Cu", "Cu", "Cu", "Cu", "Cu", "Cu", "Cu", "Cu", "Cu", "Cu", "Cu", "Cu", "Cu", "Cu", "Cu", "Cu", "Cu", "Cu", "Cu", "Cu", "Cu", "Cu", "Cu", "Cu", "Cu", "Cu", "Cu", "Cu", "Cu", "Cu", "Cu", "Cu", "Cu", "Cu", "Cu", "Cu", "Cu", "Cu", "Cu", "Cu", "Cu", "Cu", "Cu", "Cu", "Cu", "Cu", "Cu", "Cu"], "cell": [[10.7304, 0.0, 0.0], [0.0, 10.7304, 0.0], [0.0, 0.0, 10.7304]], "positions": [[0.001141, 0.002503, 0.005775], [0.001141, 1.858302, 1.861574], [1.85694, 0.002503, 1.861574], [1.85694, 1.858302, 0.005775], [0.001141, 0.002503, 3.571205], [0.001141, 1.789416, 5.370975], [1.788055, 0.002503, 5.370975], [1.801853, 1.803214, 3.600588], [0.001141, 0.002503, 7.170745], [0.001141, 1.858302, 8.880376], [1.85694, 0.002503, 8.880376], [1.801853, 1.803214, 7.141362], [0.001141, 3.567933, 0.005775], [0.001141, 5.367703, 1.792688], [1.801853, 3.597316, 1.806486], [1.788055, 5.367703, 0.005775], [0.001141, 3.608826, 3.612098], [0.001141, 5.367703, 5.370975], [1.796607, 3.585421, 5.370975], [1.796607, 5.367703, 3.588693], [0.001141, 3.608826, 7.129852], [0.001141, 5.367703, 8.949262], [1.801853, 3.597316, 8.935464], [1.796607, 5.367703, 7.153257], [0.001141, 7.167474, 0.005775], [0.001141, 8.877104, 1.861574], [1.801853, 7.13809, 1.806486], [1.85694, 8.877104, 0.005775], [0.001141, 7.12658, 3.612098], [0.001141, 8.94599, 5.370975], [1.796607, 7.149985, 5.370975], [1.801853, 8.932192, 3.600588], [0.001141, 7.12658, 7.129852], [0.001141, 8.877104, 8.880376], [1.801853, 7.13809, 8.935464], [1.801853, 8.932192, 7.141362], [3.566571, 0.002503, 0.005775], [3.595954, 1.803214, 1.806486], [5.366341, 0.002503, 1.792688], [5.366341, 1.789416, 0.005775], [3.607465, 0.002503, 3.612098], [3.584059, 1.797969, 5.370975], [5.366341, 0.002503, 5.370975], [5.366341, 1.797969, 3.588693], [3.607465, 0.002503, 7.129852], [3.595954, 1.803214, 8.935464], [5.366341, 0.002503, 8.949262], [5.366341, 1.797969, 7.153257], [3.607465, 3.608826, 0.005775], [3.584059, 5.367703, 1.801241], [5.366341, 3.585421, 1.801241], [5.366341, 5.367703, 0.005775], [3.584327, 3.585688, 3.58896], [3.583099, 5.367703, 5.370975], [5.366341, 3.584461, 5.370975], [5.366341, 5.367703, 3.587733], [3.584327, 3.585688, 7.15299], [3.584059, 5.367703, 8.940709], [5.366341, 3.585421, 8.940709], [5.366341, 5.367703, 7.154217], [3.607465, 7.12658, 0.005775], [3.595954, 8.932192, 1.806486], [5.366341, 7.149985, 1.801241], [5.366341, 8.94599, 0.005775], [3.584327, 7.149718, 3.58896], [3.584059, 8.937437, 5.370975], [5.366341, 7.150945, 5.370975], [5.366341, 8.937437, 3.588693], [3.584327, 7.149718, 7.15299], [3.595954, 8.932192, 8.935464], [5.366341, 7.149985, 8.940709], [5.366341, 8.937437, 7.153257], [7.166112, 0.002503, 0.005775], [7.136728, 1.803214, 1.806486], [8.875742, 0.002503, 1.861574], [8.875742, 1.858302, 0.005775], [7.125218, 0.002503, 3.612098], [7.148624, 1.797969, 5.370975], [8.944628, 0.002503, 5.370975], [8.93083, 1.803214, 3.600588], [7.125218, 0.002503, 7.129852], [7.136728, 1.803214, 8.935464], [8.875742, 0.002503, 8.880376], [8.93083, 1.803214, 7.141362], [7.125218, 3.608826, 0.005775], [7.148624, 5.367703, 1.801241], [8.93083, 3.597316, 1.806486], [8.944628, 5.367703, 0.005775], [7.148356, 3.585688, 3.58896], [7.149584, 5.367703, 5.370975], [8.936075, 3.585421, 5.370975], [8.936075, 5.367703, 3.588693], [7.148356, 3.585688, 7.15299], [7.148624, 5.367703, 8.940709], [8.93083, 3.597316, 8.935464], [8.936075, 5.367703, 7.153257], [7.125218, 7.12658, 0.005775], [7.136728, 8.932192, 1.806486], [8.93083, 7.13809, 1.806486], [8.875742, 8.877104, 0.005775], [7.148356, 7.149718, 3.58896], [7.148624, 8.937437, 5.370975], [8.936075, 7.149985, 5.370975], [8.93083, 8.932192, 3.600588], [7.148356, 7.149718, 7.15299], [7.136728, 8.932192, 8.935464], [8.93083, 7.13809, 8.935464], [8.93083, 8.932192, 7.141362]]}, "relaxed_by_dft_angstrom": {"symbols": ["Zr", "Cu", "Cu", "Cu", "Cu", "Cu", "Cu", "Cu", "Cu", "Cu", "Cu", "Cu", "Cu", "Cu", "Cu", "Cu", "Cu", "Cu", "Cu", "Cu", "Cu", "Cu", "Cu", "Cu", "Cu", "Cu", "Cu", "Cu", "Cu", "Cu", "Cu", "Cu", "Cu", "Cu", "Cu", "Cu", "Cu", "Cu", "Cu", "Cu", "Cu", "Cu", "Cu", "Cu", "Cu", "Cu", "Cu", "Cu", "Cu", "Cu", "Cu", "Cu", "Cu", "Cu", "Cu", "Cu", "Cu", "Cu", "Cu", "Cu", "Cu", "Cu", "Cu", "Cu", "Cu", "Cu", "Cu", "Cu", "Cu", "Cu", "Cu", "Cu", "Cu", "Cu", "Cu", "Cu", "Cu", "Cu", "Cu", "Cu", "Cu", "Cu", "Cu", "Cu", "Cu", "Cu", "Cu", "Cu", "Cu", "Cu", "Cu", "Cu", "Cu", "Cu", "Cu", "Cu", "Cu", "Cu", "Cu", "Cu", "Cu", "Cu", "Cu", "Cu", "Cu", "Cu", "Cu", "Cu"], "cell": [[10.7304, 0.0, 0.0], [0.0, 10.7304, 0.0], [0.0, 0.0, 10.7304]], "positions": [[0.001141, 0.002503, 0.005775], [0.001141, 1.865447, 1.868719], [1.864085, 0.002503, 1.868719], [1.864085, 1.865447, 0.005775], [0.001141, 0.002503, 3.570452], [0.001141, 1.788845, 5.370975], [1.787483, 0.002503, 5.370975], [1.802861, 1.804223, 3.602414], [0.001141, 0.002503, 7.171498], [0.001141, 1.865447, 8.873231], [1.864085, 0.002503, 8.873231], [1.802861, 1.804223, 7.139536], [0.001141, 3.56718, 0.005775], [0.001141, 5.367703, 1.792117], [1.802861, 3.599142, 1.807495], [1.787483, 5.367703, 0.005775], [0.001141, 3.610299, 3.613571], [0.001141, 5.367703, 5.370975], [1.797254, 3.586365, 5.370975], [1.797254, 5.367703, 3.589637], [0.001141, 3.610299, 7.128379], [0.001141, 5.367703, 8.949833], [1.802861, 3.599142, 8.934455], [1.797254, 5.367703, 7.152313], [0.001141, 7.168226, 0.005775], [0.001141, 8.869959, 1.868719], [1.802861, 7.136264, 1.807495], [1.864085, 8.869959, 0.005775], [0.001141, 7.125107, 3.613571], [0.001141, 8.946561, 5.370975], [1.797254, 7.149041, 5.370975], [1.802861, 8.931183, 3.602414], [0.001141, 7.125107, 7.128379], [0.001141, 8.869959, 8.873231], [1.802861, 7.136264, 8.934455], [1.802861, 8.931183, 7.139536], [3.565818, 0.002503, 0.005775], [3.59778, 1.804223, 1.807495], [5.366341, 0.002503, 1.792117], [5.366341, 1.788845, 0.005775], [3.608937, 0.002503, 3.613571], [3.585003, 1.798616, 5.370975], [5.366341, 0.002503, 5.370975], [5.366341, 1.798616, 3.589637], [3.608937, 0.002503, 7.128379], [3.59778, 1.804223, 8.934455], [5.366341, 0.002503, 8.949833], [5.366341, 1.798616, 7.152313], [3.608937, 3.610299, 0.005775], [3.585003, 5.367703, 1.801888], [5.366341, 3.586365, 1.801888], [5.366341, 5.367703, 0.005775], [3.584706, 3.586068, 3.58934], [3.583874, 5.367703, 5.370975], [5.366341, 3.585236, 5.370975], [5.366341, 5.367703, 3.588508], [3.584706, 3.586068, 7.15261], [3.585003, 5.367703, 8.940062], [5.366341, 3.586365, 8.940062], [5.366341, 5.367703, 7.153442], [3.608937, 7.125107, 0.005775], [3.59778, 8.931183, 1.807495], [5.366341, 7.149041, 1.801888], [5.366341, 8.946561, 0.005775], [3.584706, 7.149338, 3.58934], [3.585003, 8.93679, 5.370975], [5.366341, 7.15017, 5.370975], [5.366341, 8.93679, 3.589637], [3.584706, 7.149338, 7.15261], [3.59778, 8.931183, 8.934455], [5.366341, 7.149041, 8.940062], [5.366341, 8.93679, 7.152313], [7.166864, 0.002503, 0.005775], [7.134902, 1.804223, 1.807495], [8.868597, 0.002503, 1.868719], [8.868597, 1.865447, 0.005775], [7.123746, 0.002503, 3.613571], [7.147679, 1.798616, 5.370975], [8.945199, 0.002503, 5.370975], [8.929821, 1.804223, 3.602414], [7.123746, 0.002503, 7.128379], [7.134902, 1.804223, 8.934455], [8.868597, 0.002503, 8.873231], [8.929821, 1.804223, 7.139536], [7.123746, 3.610299, 0.005775], [7.147679, 5.367703, 1.801888], [8.929821, 3.599142, 1.807495], [8.945199, 5.367703, 0.005775], [7.147976, 3.586068, 3.58934], [7.148808, 5.367703, 5.370975], [8.935428, 3.586365, 5.370975], [8.935428, 5.367703, 3.589637], [7.147976, 3.586068, 7.15261], [7.147679, 5.367703, 8.940062], [8.929821, 3.599142, 8.934455], [8.935428, 5.367703, 7.152313], [7.123746, 7.125107, 0.005775], [7.134902, 8.931183, 1.807495], [8.929821, 7.136264, 1.807495], [8.868597, 8.869959, 0.005775], [7.147976, 7.149338, 3.58934], [7.147679, 8.93679, 5.370975], [8.935428, 7.149041, 5.370975], [8.929821, 8.931183, 3.602414], [7.147976, 7.149338, 7.15261], [7.134902, 8.931183, 8.934455], [8.929821, 7.136264, 8.934455], [8.929821, 8.931183, 7.139536]]}}, {"cell": "close-packed stack, pure, with no fault", "dft_version": "0.2.0", "k_mesh": [17, 17, 6], "energy_eV": -159149.63501118048, "stress_GPa": [[0.0188, -0.0, 0.0], [-0.0, 0.0188, -0.0], [0.0, -0.0, -0.026]], "total_site_moment_bohr_magnetons": 0.0, "start_made_by": "the ideal lattice", "start_angstrom": {"symbols": ["Cu", "Cu", "Cu", "Cu", "Cu", "Cu", "Cu", "Cu", "Cu", "Cu", "Cu", "Cu", "Cu", "Cu", "Cu", "Cu", "Cu", "Cu", "Cu", "Cu", "Cu", "Cu", "Cu", "Cu"], "cell": [[5.058642, -0.0, 0.0], [2.529321, 4.380912, 0.0], [0.0, -0.0, 12.391091]], "positions": [[0.0, 0.0, 0.0], [1.26466, 2.190456, 0.0], [2.529321, -0.0, 0.0], [3.793981, 2.190456, 0.0], [1.26466, 0.730152, 2.065182], [2.529321, 2.920608, 2.065182], [3.793981, 0.730152, 2.065182], [5.058642, 2.920608, 2.065182], [2.529321, 1.460304, 4.130364], [3.793981, 3.65076, 4.130364], [5.058642, 1.460304, 4.130364], [6.323302, 3.65076, 4.130364], [3.793981, 2.190456, 6.195546], [2.529321, -0.0, 6.195546], [1.26466, 2.190456, 6.195546], [0.0, -0.0, 6.195546], [5.058642, 2.920608, 8.260728], [3.793981, 0.730152, 8.260728], [2.529321, 2.920608, 8.260728], [1.26466, 0.730152, 8.260728], [6.323302, 3.65076, 10.32591], [5.058642, 1.460304, 10.32591], [3.793981, 3.65076, 10.32591], [2.529321, 1.460304, 10.32591]]}, "relaxed_by_dft_angstrom": {"symbols": ["Cu", "Cu", "Cu", "Cu", "Cu", "Cu", "Cu", "Cu", "Cu", "Cu", "Cu", "Cu", "Cu", "Cu", "Cu", "Cu", "Cu", "Cu", "Cu", "Cu", "Cu", "Cu", "Cu", "Cu"], "cell": [[5.058642, 0.0, 0.0], [2.529321, 4.380912, 0.0], [0.0, 0.0, 12.391091]], "positions": [[-0.0, -0.0, 0.0], [1.26466, 2.190456, 0.0], [2.529321, -0.0, 0.0], [3.793981, 2.190456, 0.0], [1.26466, 0.730152, 2.065182], [2.529321, 2.920608, 2.065182], [3.793981, 0.730152, 2.065182], [5.058642, 2.920608, 2.065182], [2.529321, 1.460304, 4.130364], [3.793981, 3.65076, 4.130364], [5.058642, 1.460304, 4.130364], [6.323302, 3.65076, 4.130364], [3.793981, 2.190456, 6.195546], [2.529321, -0.0, 6.195546], [1.26466, 2.190456, 6.195546], [-0.0, -0.0, 6.195546], [5.058642, 2.920608, 8.260728], [3.793981, 0.730152, 8.260728], [2.529321, 2.920608, 8.260728], [1.26466, 0.730152, 8.260728], [6.323302, 3.65076, 10.32591], [5.058642, 1.460304, 10.32591], [3.793981, 3.65076, 10.32591], [2.529321, 1.460304, 10.32591]]}}, {"cell": "close-packed stack, pure, with a fault", "dft_version": "0.2.0", "k_mesh": [17, 17, 6], "energy_eV": -159149.56436518327, "stress_GPa": [[0.0863, -0.001, 0.0045], [-0.001, 0.0851, -0.0026], [0.0045, -0.0026, -0.3107]], "total_site_moment_bohr_magnetons": 0.0, "start_made_by": "the ideal lattice", "start_angstrom": {"symbols": ["Cu", "Cu", "Cu", "Cu", "Cu", "Cu", "Cu", "Cu", "Cu", "Cu", "Cu", "Cu", "Cu", "Cu", "Cu", "Cu", "Cu", "Cu", "Cu", "Cu", "Cu", "Cu", "Cu", "Cu"], "cell": [[5.058642, -0.0, 0.0], [2.529321, 4.380912, 0.0], [-1.26466, 0.730152, 12.391091]], "positions": [[0.0, 0.0, 0.0], [1.26466, 2.190456, 0.0], [2.529321, -0.0, 0.0], [3.793981, 2.190456, 0.0], [1.26466, 0.730152, 2.065182], [2.529321, 2.920608, 2.065182], [3.793981, 0.730152, 2.065182], [5.058642, 2.920608, 2.065182], [2.529321, 1.460304, 4.130364], [3.793981, 3.65076, 4.130364], [5.058642, 1.460304, 4.130364], [6.323302, 3.65076, 4.130364], [3.793981, 2.190456, 6.195546], [5.058642, 4.380912, 6.195546], [1.26466, 2.190456, 6.195546], [2.529321, 4.380912, 6.195546], [5.058642, 2.920608, 8.260728], [3.793981, 0.730152, 8.260728], [2.529321, 2.920608, 8.260728], [1.26466, 0.730152, 8.260728], [1.26466, 3.65076, 10.32591], [0.0, 1.460304, 10.32591], [3.793981, 3.65076, 10.32591], [2.529321, 1.460304, 10.32591]]}, "relaxed_by_dft_angstrom": {"symbols": ["Cu", "Cu", "Cu", "Cu", "Cu", "Cu", "Cu", "Cu", "Cu", "Cu", "Cu", "Cu", "Cu", "Cu", "Cu", "Cu", "Cu", "Cu", "Cu", "Cu", "Cu", "Cu", "Cu", "Cu"], "cell": [[5.058642, 0.0, 0.0], [2.529321, 4.380912, 0.0], [-1.26466, 0.730152, 12.391091]], "positions": [[2.9e-05, -1.7e-05, 0.003569], [1.264689, 2.190439, 0.003569], [2.52935, -1.7e-05, 0.003569], [3.79401, 2.190439, 0.003569], [1.264682, 0.730139, 2.069665], [2.529342, 2.920595, 2.069665], [3.794003, 0.730139, 2.069665], [5.058663, 2.920595, 2.069665], [2.52933, 1.460299, 4.131481], [3.793991, 3.650755, 4.131481], [5.058651, 1.460299, 4.131481], [6.323312, 3.650755, 4.131481], [3.793972, 2.190461, 6.194429], [5.058632, 4.380917, 6.194429], [1.264651, 2.190461, 6.194429], [2.529311, 4.380917, 6.194429], [5.05862, 2.920621, 8.256245], [3.79396, 0.730165, 8.256245], [2.529299, 2.920621, 8.256245], [1.264639, 0.730165, 8.256245], [1.264631, 3.650777, 10.322341], [-2.9e-05, 1.460321, 10.322341], [3.793952, 3.650777, 10.322341], [2.529292, 1.460321, 10.322341]]}}, {"cell": "close-packed stack, one Zr, with no fault", "k_mesh": [17, 17, 6], "energy_eV": -156712.39076666918, "stress_GPa": [[-0.6027, -0.0, -0.0], [-0.0, -0.6027, 0.0], [-0.0, 0.0, -0.0592]], "total_site_moment_bohr_magnetons": 0.0, "start_made_by": "the ideal lattice", "start_angstrom": {"symbols": ["Zr", "Cu", "Cu", "Cu", "Cu", "Cu", "Cu", "Cu", "Cu", "Cu", "Cu", "Cu", "Cu", "Cu", "Cu", "Cu", "Cu", "Cu", "Cu", "Cu", "Cu", "Cu", "Cu", "Cu"], "cell": [[5.129353, 0.0, 0.0], [2.564676, 4.44215, 0.0], [0.0, 0.0, 12.564297]], "positions": [[0.0, 0.0, 0.0], [1.282338, 2.221075, 0.0], [2.564676, 0.0, 0.0], [3.847014, 2.221075, 0.0], [1.282338, 0.740358, 2.094049], [2.564676, 2.961433, 2.094049], [3.847014, 0.740358, 2.094049], [5.129353, 2.961433, 2.094049], [2.564676, 1.480717, 4.188099], [3.847014, 3.701791, 4.188099], [5.129353, 1.480717, 4.188099], [6.411691, 3.701791, 4.188099], [3.847014, 2.221075, 6.282148], [2.564676, 0.0, 6.282148], [1.282338, 2.221075, 6.282148], [-0.0, 0.0, 6.282148], [5.129353, 2.961433, 8.376198], [3.847014, 0.740358, 8.376198], [2.564676, 2.961433, 8.376198], [1.282338, 0.740358, 8.376198], [6.411691, 3.701791, 10.470247], [5.129353, 1.480717, 10.470247], [3.847014, 3.701791, 10.470247], [2.564676, 1.480717, 10.470247]]}, "relaxed_by_dft_angstrom": {"symbols": ["Zr", "Cu", "Cu", "Cu", "Cu", "Cu", "Cu", "Cu", "Cu", "Cu", "Cu", "Cu", "Cu", "Cu", "Cu", "Cu", "Cu", "Cu", "Cu", "Cu", "Cu", "Cu", "Cu", "Cu"], "cell": [[5.129353, 0.0, 0.0], [2.564676, 4.44215, 0.0], [0.0, 0.0, 12.564297]], "positions": [[-0.0, -0.0, -0.0], [1.282338, 2.221075, -0.0], [2.564676, -0.0, -0.0], [3.847014, 2.221075, -0.0], [1.309668, 0.756137, 2.212339], [2.564676, 2.929875, 2.212339], [3.819685, 0.756137, 2.212339], [5.129352, 2.961433, 2.078431], [2.564676, 1.480717, 4.278988], [3.85661, 3.696251, 4.220565], [5.129353, 1.491797, 4.220565], [6.402095, 3.696251, 4.220565], [3.847014, 2.221075, 6.282148], [2.564676, -0.0, 6.282148], [1.282338, 2.221075, 6.282148], [-0.0, -0.0, 6.282148], [5.129352, 2.961433, 8.285309], [3.837419, 0.745898, 8.343731], [2.564676, 2.950353, 8.343731], [1.291934, 0.745898, 8.343731], [6.384361, 3.686013, 10.351958], [5.129353, 1.512274, 10.351958], [3.874344, 3.686013, 10.351958], [2.564676, 1.480717, 10.485866]]}}, {"cell": "close-packed stack, one Zr in layer 1 from a fault", "k_mesh": [17, 17, 6], "energy_eV": -156712.3724035368, "stress_GPa": [[-0.6114, -0.0171, -0.0717], [-0.0171, -0.6312, 0.0414], [-0.0717, 0.0414, -0.0287]], "total_site_moment_bohr_magnetons": 0.0, "start_made_by": "the ideal lattice", "start_angstrom": {"symbols": ["Zr", "Cu", "Cu", "Cu", "Cu", "Cu", "Cu", "Cu", "Cu", "Cu", "Cu", "Cu", "Cu", "Cu", "Cu", "Cu", "Cu", "Cu", "Cu", "Cu", "Cu", "Cu", "Cu", "Cu"], "cell": [[5.129353, 0.0, 0.0], [2.564676, 4.44215, 0.0], [-1.282338, 0.740358, 12.564297]], "positions": [[0.0, 0.0, 0.0], [1.282338, 2.221075, 0.0], [2.564676, 0.0, 0.0], [3.847014, 2.221075, 0.0], [1.282338, 0.740358, 2.094049], [2.564676, 2.961433, 2.094049], [3.847014, 0.740358, 2.094049], [5.129353, 2.961433, 2.094049], [2.564676, 1.480717, 4.188099], [3.847014, 3.701791, 4.188099], [5.129353, 1.480717, 4.188099], [6.411691, 3.701791, 4.188099], [3.847014, 2.221075, 6.282148], [5.129353, 4.44215, 6.282148], [1.282338, 2.221075, 6.282148], [2.564676, 4.44215, 6.282148], [5.129353, 2.961433, 8.376198], [3.847014, 0.740358, 8.376198], [2.564676, 2.961433, 8.376198], [1.282338, 0.740358, 8.376198], [1.282338, 3.701791, 10.470247], [0.0, 1.480717, 10.470247], [3.847014, 3.701791, 10.470247], [2.564676, 1.480717, 10.470247]]}, "relaxed_by_dft_angstrom": {"symbols": ["Zr", "Cu", "Cu", "Cu", "Cu", "Cu", "Cu", "Cu", "Cu", "Cu", "Cu", "Cu", "Cu", "Cu", "Cu", "Cu", "Cu", "Cu", "Cu", "Cu", "Cu", "Cu", "Cu", "Cu"], "cell": [[5.129353, 0.0, 0.0], [2.564676, 4.44215, 0.0], [-1.282338, 0.740358, 12.564297]], "positions": [[-0.006978, 0.004029, -0.00719], [1.301699, 2.209897, -0.005926], [2.559911, 0.019697, 0.013184], [3.827573, 2.215353, 0.013184], [1.317438, 0.752534, 2.213031], [2.571682, 2.924948, 2.213031], [3.826565, 0.752165, 2.225284], [5.137711, 2.956607, 2.069342], [2.564835, 1.480625, 4.290568], [3.860541, 3.693982, 4.219558], [5.136456, 1.49252, 4.216837], [6.40502, 3.689738, 4.216837], [3.855377, 2.222645, 6.282903], [5.132174, 4.434122, 6.282903], [1.274751, 2.225455, 6.291555], [2.561146, 4.444188, 6.268279], [5.114686, 2.969901, 8.329884], [3.842413, 0.743015, 8.338411], [2.573277, 2.968524, 8.317375], [1.280498, 0.729364, 8.317375], [1.280695, 3.672179, 10.347795], [0.024824, 1.496945, 10.347795], [3.843067, 3.70407, 10.485968], [2.52557, 1.503294, 10.354981]]}}, {"cell": "close-packed stack, one Zr in layer 2 from a fault", "k_mesh": [17, 17, 6], "energy_eV": -156712.3699592712, "stress_GPa": [[-0.6906, 0.0171, 0.018], [0.0171, -0.6709, -0.0104], [0.018, -0.0104, 0.1169]], "total_site_moment_bohr_magnetons": 0.0, "start_made_by": "the ideal lattice", "start_angstrom": {"symbols": ["Cu", "Cu", "Cu", "Cu", "Zr", "Cu", "Cu", "Cu", "Cu", "Cu", "Cu", "Cu", "Cu", "Cu", "Cu", "Cu", "Cu", "Cu", "Cu", "Cu", "Cu", "Cu", "Cu", "Cu"], "cell": [[5.129353, 0.0, 0.0], [2.564676, 4.44215, 0.0], [-1.282338, 0.740358, 12.564297]], "positions": [[0.0, 0.0, 0.0], [1.282338, 2.221075, 0.0], [2.564676, 0.0, 0.0], [3.847014, 2.221075, 0.0], [1.282338, 0.740358, 2.094049], [2.564676, 2.961433, 2.094049], [3.847014, 0.740358, 2.094049], [5.129353, 2.961433, 2.094049], [2.564676, 1.480717, 4.188099], [3.847014, 3.701791, 4.188099], [5.129353, 1.480717, 4.188099], [6.411691, 3.701791, 4.188099], [3.847014, 2.221075, 6.282148], [5.129353, 4.44215, 6.282148], [1.282338, 2.221075, 6.282148], [2.564676, 4.44215, 6.282148], [5.129353, 2.961433, 8.376198], [3.847014, 0.740358, 8.376198], [2.564676, 2.961433, 8.376198], [1.282338, 0.740358, 8.376198], [1.282338, 3.701791, 10.470247], [0.0, 1.480717, 10.470247], [3.847014, 3.701791, 10.470247], [2.564676, 1.480717, 10.470247]]}, "relaxed_by_dft_angstrom": {"symbols": ["Cu", "Cu", "Cu", "Cu", "Zr", "Cu", "Cu", "Cu", "Cu", "Cu", "Cu", "Cu", "Cu", "Cu", "Cu", "Cu", "Cu", "Cu", "Cu", "Cu", "Cu", "Cu", "Cu", "Cu"], "cell": [[5.129353, 0.0, 0.0], [2.564676, 4.44215, 0.0], [-1.282338, 0.740358, 12.564297]], "positions": [[-0.037165, -0.012989, -0.107189], [1.275004, 2.259755, -0.107189], [2.587107, -0.012951, -0.11641], [3.844479, 2.222539, 0.006339], [1.283248, 0.739833, 2.088312], [2.566201, 2.960553, 2.100607], [3.847551, 0.741603, 2.100855], [5.128542, 2.960347, 2.100855], [2.599205, 1.491689, 4.302832], [3.854776, 3.666402, 4.302832], [5.109001, 1.492467, 4.307449], [6.414351, 3.700255, 4.177733], [3.848958, 2.219953, 6.375366], [5.13926, 4.43643, 6.32286], [1.286797, 2.230926, 6.307074], [2.558374, 4.433362, 6.307074], [5.137142, 2.960036, 8.376753], [3.852119, 0.734311, 8.376753], [2.556921, 2.965911, 8.370293], [1.276926, 0.743483, 8.364738], [1.290728, 3.696947, 10.424823], [-0.004846, 1.483514, 10.436661], [3.833452, 3.696124, 10.411771], [2.562803, 1.495295, 10.411771]]}}, {"cell": "close-packed stack, one Zr in layer 3 from a fault", "k_mesh": [17, 17, 6], "energy_eV": -156712.35609362123, "stress_GPa": [[-0.6547, 0.0052, 0.0006], [0.0052, -0.6487, -0.0004], [0.0006, -0.0004, 0.0219]], "total_site_moment_bohr_magnetons": 0.0, "start_made_by": "the ideal lattice", "start_angstrom": {"symbols": ["Cu", "Cu", "Cu", "Cu", "Cu", "Cu", "Cu", "Cu", "Zr", "Cu", "Cu", "Cu", "Cu", "Cu", "Cu", "Cu", "Cu", "Cu", "Cu", "Cu", "Cu", "Cu", "Cu", "Cu"], "cell": [[5.129353, 0.0, 0.0], [2.564676, 4.44215, 0.0], [-1.282338, 0.740358, 12.564297]], "positions": [[0.0, 0.0, 0.0], [1.282338, 2.221075, 0.0], [2.564676, 0.0, 0.0], [3.847014, 2.221075, 0.0], [1.282338, 0.740358, 2.094049], [2.564676, 2.961433, 2.094049], [3.847014, 0.740358, 2.094049], [5.129353, 2.961433, 2.094049], [2.564676, 1.480717, 4.188099], [3.847014, 3.701791, 4.188099], [5.129353, 1.480717, 4.188099], [6.411691, 3.701791, 4.188099], [3.847014, 2.221075, 6.282148], [5.129353, 4.44215, 6.282148], [1.282338, 2.221075, 6.282148], [2.564676, 4.44215, 6.282148], [5.129353, 2.961433, 8.376198], [3.847014, 0.740358, 8.376198], [2.564676, 2.961433, 8.376198], [1.282338, 0.740358, 8.376198], [1.282338, 3.701791, 10.470247], [0.0, 1.480717, 10.470247], [3.847014, 3.701791, 10.470247], [2.564676, 1.480717, 10.470247]]}, "relaxed_by_dft_angstrom": {"symbols": ["Cu", "Cu", "Cu", "Cu", "Cu", "Cu", "Cu", "Cu", "Zr", "Cu", "Cu", "Cu", "Cu", "Cu", "Cu", "Cu", "Cu", "Cu", "Cu", "Cu", "Cu", "Cu", "Cu", "Cu"], "cell": [[5.129353, 0.0, 0.0], [2.564676, 4.44215, 0.0], [-1.282338, 0.740358, 12.564297]], "positions": [[-0.001958, 0.00113, -0.092423], [1.274316, 2.225706, -0.033854], [2.562542, -0.008493, -0.023417], [3.853302, 2.227169, -0.023417], [1.247408, 0.7276, 1.983798], [2.55826, 2.998062, 1.983798], [3.869648, 0.727291, 1.978912], [5.127539, 2.96248, 2.110781], [2.563843, 1.481198, 4.187607], [3.846797, 3.701917, 4.188783], [5.128727, 1.480774, 4.189489], [6.411328, 3.702305, 4.189489], [3.881348, 2.233261, 6.395589], [5.135966, 4.406323, 6.395589], [1.259864, 2.23405, 6.400803], [2.566538, 4.441075, 6.268599], [5.128819, 2.961741, 8.467019], [3.856537, 0.734861, 8.412169], [2.569222, 2.971999, 8.398298], [1.275461, 0.731138, 8.398298], [1.290362, 3.694932, 10.466625], [0.009952, 1.477197, 10.466625], [3.839431, 3.70617, 10.475372], [2.555683, 1.485909, 10.458431]]}}], "run_times": ["r²SCAN equation of state in the DFT code (1 atoms): 16 s on 16 vCPUs (Intel Xeon).", "vibrations with the learned potential PET-OMat (108 atoms): 66 s on 16 vCPUs (Intel Xeon).", "search for sites, and vibrations, with the learned potential PET-OMat (108 atoms): 107 s on 16 vCPUs (AMD EPYC).", "r²SCAN relaxation, 4 runs (24 to 108 atoms): 39 to 252 s each on 16 vCPUs (AMD EPYC).", "r²SCAN relaxation, 4 runs (24 atoms): 69 to 648 s each on 60 vCPUs (AMD EPYC).", "search for states of lower symmetry with the learned potential PET-OMat (24 atoms): 20 s on 16 vCPUs (AMD EPYC)."]}